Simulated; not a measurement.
{"material": "Al0.67Sc0.33N with Ca on 8.33% of the cation sites and Hf on 8.33% of the cation sites, stress-free", "series": ["Wurtzites with 4 Ca on cation sites and 4 Hf on cation sites, in a cell of 48 formula units, stress-free: the host changes", "Al0.67Sc0.33N with 4 X on cation sites and 4 Hf on cation sites, in a cell of 48 formula units, stress-free: the element X changes", "Al0.67Sc0.33N with 4 Ca on cation sites and 4 X on cation sites, in a cell of 48 formula units, stress-free: the element X changes", "Al0.67Sc0.33N with n Ca on cation sites and n Hf on cation sites, in a cell of 48 formula units, stress-free: the number n changes"], "method": "Plane-wave PAW DFT in our DFT code, with static nuclei, in a neutral periodic cell of 48 formula units, Al24Sc16Hf4Ca4N48. Structures were searched with the learned potential PET-MAD, which also proposed the steps, and relaxed on r²SCAN+rVV10's forces at the k-point (¼, ¼, ¼). Values in r²SCAN, PBEsol and LDA are each relaxed again in that functional, on its own lattice, and HSE06's are single points on the r²SCAN+rVV10 structures. Energies, gaps and charges are taken on four k-points that include Γ, after a search for lower electronic states, which also tries spin in the main method, and in the others if the gap is narrow. A gap is between the last filled and the first empty level there, a defect's included. The smooth cutoff is centred at 570 eV, or 510 eV in HSE06. The cell's size and c/a are free, and it keeps its hexagonal shape. The cations are in one fixed quasi-random arrangement. Coordinations are Hoppe's effective ones, with their weighted bond lengths. The dopants' and vacancies' sites aren't searched again in the reversed state, so it can differ in energy. Uniform reversal is a climbing elastic band on which the columns of atoms along c are held in step. The atoms are otherwise free. A barrier is its top over the starting state. That top wasn't tested for a second unstable direction, so a lower way may lie beside it. The polarisation is half the charge that a reversal moves along c, by Berry phases. Those phases, and the images' and the reversed state's energies, are at (¼, ¼, ¼). The steepest slope is the field along c at which the band's own path would run downhill throughout. Nothing is relaxed in a field, so it only estimates the intrinsic coercive field. Real films switch by nuclei and moving walls, at lower fields. The free path holds no atoms, and its barrier depends on the cell's size. It was searched with PET-MAD, on which its way between the saddles rests. The other methods have only the saddle that is highest in the main one.", "known_errors": ["The checks against measurements give mean differences, for r²SCAN+rVV10 unless another method is named. Our marks were set beforehand. A value's is in brackets, and changes between compositions or stresses have to be within 50% of their size, with 80% going the right way.", "The polarisation, against the remanent one of AlScN, AlBN, AlYN, AlGdN, GaScN and ZnMgO films: 7% off on 15 values (mark 10%); the changes are 37% off; 6 of 6 go the right way. This met our marks.", "The steepest slope of a uniform reversal's energy against its polarisation, in stress-free cells, against alloy films' coercive fields: 4.0 times as large on 9 values (mark 50%). This missed our marks. In clamped AlScN it's 6 times. Films switch by nuclei and moving walls.", "That slope's relative changes, against those of coercive fields: the changes are 39% off; 12 of 14 go the right way. This met our marks.", "Barriers have no measured values. Other dopants weren't checked, nor the effects of vacancies.", "VASP's r²SCAN+rVV10 differs by 1% on 6 barriers (of 228 meV per formula unit on average).", "In undoped crystals, on 24 barriers (of 409 meV per formula unit on average), the differences from the RPA are 3% for r²SCAN+rVV10, 4% for r²SCAN, 8% for PBEsol, 4% for LDA and 2% for HSE06.", "The free path is searched twice, the second time harder, and the lower sound one is kept. ", "Our DFT code warns that the Berry phases' mesh is coarse, but 2×2×4 k-points changed 7 polarisations by 0.2% at most.", "Another quasi-random arrangement of the dopants changed 12 uniform barriers by 4% on average, and 19 meV per formula unit at most."], "doubts": ["Some of these results are doubtful; see the notes after them."], "starting_state": {"r²SCAN+rVV10": {"a_A": 3.387, "c_A": 4.962, "c_over_a": 1.465, "mean_u": 0.4094, "least_and_most_buckling_of_a_column_A": [0.21, 0.64], "volume_per_cation_site_A3": 24.64, "by_element": {"Al": {"coordination": 3.9, "bond_A": 1.914, "bader_charge_e": 2.49}, "Sc": {"coordination": 4.0, "bond_A": 2.094, "bader_charge_e": 1.88}, "Hf": {"coordination": 4.1, "bond_A": 2.068, "bader_charge_e": 2.32}, "Ca": {"coordination": 4.1, "bond_A": 2.284, "bader_charge_e": 1.43}, "N": {"coordination": 3.6, "bond_A": 1.982, "bader_charge_e": -2.18}}}, "gap_eV": {"r²SCAN+rVV10": 2.45, "HSE06": 3.26}}, "uniform_reversal": {"by the layered hexagonal structure": {"motion": "Each buckled layer flattens, and buckles the other way.", "barrier_meV_per_formula_unit": {"r²SCAN+rVV10": 52.7, "r²SCAN": 62.4, "PBEsol": 25.2, "HSE06": 52.5}, "polarisation_uC_per_cm2": {"r²SCAN+rVV10": 89.5, "r²SCAN": 92.1, "PBEsol": 80.5, "LDA": 64.7}, "steepest_slope_as_a_field_there_and_back_MV_per_cm": {"r²SCAN+rVV10": [8.1, 6.7], "r²SCAN": [9.1, 7.8], "PBEsol": [4.6, 3.2]}, "reversed_state's_energy_meV_per_formula_unit": {"r²SCAN+rVV10": 10.4, "r²SCAN": 10.7, "PBEsol": 9.4, "LDA": 7.5}, "no_field": "In LDA the band takes another way, or is too irregular for one.", "r²SCAN+rVV10": {"anions'_mean_travel_against_the_cations_A": 0.885, "effective_charge_of_an_anion_over_that_travel_e": -3.11, "images": {"charge_switched_uC_per_cm2": [0.0, 6.2, 14.0, 25.2, 41.6, 65.5, 100.9, 120.2, 138.9, 153.2, 164.0, 172.4, 178.9], "energy_meV_per_formula_unit": [0.0, 3.2, 11.9, 25.6, 40.1, 49.3, 52.0, 50.6, 43.3, 32.0, 20.9, 13.1, 10.4], "largest_force_left_eV_per_A": 0.04}}, "top": {"r²SCAN+rVV10": {"a_A": 3.519, "c_A": 4.411, "c_over_a": 1.254, "mean_u": 0.5093, "least_and_most_buckling_of_a_column_A": [-0.07, 0.03], "volume_per_cation_site_A3": 23.65, "by_element": {"Al": {"coordination": 4.2, "bond_A": 1.982, "bader_charge_e": 2.5}, "Sc": {"coordination": 4.8, "bond_A": 2.13, "bader_charge_e": 1.88}, "Hf": {"coordination": 4.8, "bond_A": 2.109, "bader_charge_e": 2.34}, "Ca": {"coordination": 4.9, "bond_A": 2.281, "bader_charge_e": 1.4}, "N": {"coordination": 4.3, "bond_A": 2.051, "bader_charge_e": -2.19}}}, "gap_eV": {"r²SCAN+rVV10": 1.46, "HSE06": 2.21}}}}, "lowest_free_path_found": {"search": "PET-MAD relaxed 10 paths, towards 1 reversed state. The one that was kept, by its r²SCAN+rVV10 top, began as the route by the layered hexagonal structure, taken as a moving front. It has 9 high summits in PET-MAD, of which r²SCAN+rVV10 refined 1.", "barrier_meV_per_formula_unit": {"r²SCAN+rVV10": 38.1, "r²SCAN": 43.0, "PBEsol": 20.3, "LDA": 13.7, "HSE06": 37.6}, "r²SCAN+rVV10": {"barrier_eV_per_cell": 1.83, "barrier_over_the_lowest_uniform_one": 0.72, "columns_at_the_top": {"under a fifth of the way": 6, "on their way": 15, "over four fifths of the way": 3}}, "top": {"r²SCAN+rVV10": {"a_A": 3.471, "c_A": 4.613, "c_over_a": 1.329, "mean_u": 0.4861, "least_and_most_buckling_of_a_column_A": [-0.42, 0.43], "volume_per_cation_site_A3": 24.07, "by_element": {"Al": {"coordination": 4.0, "bond_A": 1.936, "bader_charge_e": 2.49}, "Sc": {"coordination": 4.5, "bond_A": 2.127, "bader_charge_e": 1.88}, "Hf": {"coordination": 4.5, "bond_A": 2.102, "bader_charge_e": 2.34}, "Ca": {"coordination": 4.7, "bond_A": 2.3, "bader_charge_e": 1.41}, "N": {"coordination": 3.9, "bond_A": 2.013, "bader_charge_e": -2.19}}}, "gap_eV": {"r²SCAN+rVV10": 1.81, "HSE06": 2.57}}}, "changes": {"from": "AlN with Sc on 33.3% of the cation sites, stress-free", "the barrier to uniform reversal by the layered hexagonal structure, in meV per formula unit": {"r²SCAN+rVV10": -29.1, "r²SCAN": -28.8, "PBEsol": -27.5, "HSE06": -27.8, "methods_agree_on_the_sign": "yes among these, but there is no value in LDA"}, "the barrier on the lowest free path found, in meV per formula unit": {"r²SCAN+rVV10": -21.9, "r²SCAN": -15.1, "HSE06": -19.3, "methods_agree_on_the_sign": "yes"}, "the polarisation that reverses by the layered hexagonal structure, in μC/cm²": {"r²SCAN+rVV10": -21.0, "r²SCAN": -19.2, "PBEsol": -27.9, "LDA": -43.9, "methods_agree_on_the_sign": "yes"}}, "r²SCAN+rVV10_structure_at_the_top_by_the_layered_hexagonal_structure": {"cell_A": [[10.556, 0.0, 0.0], [0.0, 12.188, 0.0], [0.0, 0.0, 8.823]], "fractional_positions": {"Al": "0.9999 0.0059 0.9730; 0.1641 0.2410 0.9752; 0.9982 0.1570 0.2145; 0.9986 0.0063 0.4736; 0.9943 0.1585 0.7331; 0.1611 0.9281 0.2261; 0.0022 0.4957 0.4672; 0.0008 0.6719 0.7246; 0.1592 0.9256 0.7224; 0.3365 0.1639 0.2206; 0.4993 0.4109 0.2248; 0.5091 0.2520 0.4682; 0.3376 0.4989 0.9784; 0.4969 0.7548 0.9781; 0.4999 0.9203 0.2198; 0.4936 0.7492 0.4690; 0.4979 0.9177 0.7278; 0.8399 0.2391 0.9821; 0.6702 0.1637 0.2294; 0.8342 0.2405 0.4670; 0.6713 0.1630 0.7188; 0.8323 0.9297 0.2322; 0.6586 0.4970 0.4653; 0.8389 0.9282 0.7130", "Sc": "0.1732 0.4065 0.2209; 0.0011 0.4991 0.9862; 0.1624 0.7607 0.9749; 0.1652 0.7596 0.4775; 0.3280 0.9970 0.9784; 0.5049 0.2478 0.9866; 0.3345 0.9967 0.4733; 0.3409 0.1636 0.7304; 0.5044 0.4098 0.7263; 0.3346 0.6725 0.2228; 0.3395 0.5001 0.4708; 0.3323 0.6738 0.7282; 0.6695 0.0026 0.9752; 0.8333 0.4011 0.2293; 0.8332 0.7686 0.9781; 0.6582 0.6740 0.2236", "Hf": "0.1626 0.2381 0.4726; 0.1654 0.4133 0.7317; 0.8373 0.4044 0.7215; 0.6646 0.6734 0.7257", "Ca": "0.9956 0.6728 0.2298; 0.6598 0.0022 0.4760; 0.6679 0.4982 0.9847; 0.8355 0.7544 0.4733", "N": "0.9993 0.0037 0.2270; 0.1648 0.2310 0.2284; 0.9905 0.1623 0.4822; 0.1588 0.4079 0.4806; 0.0022 0.0049 0.7330; 0.1536 0.2411 0.7314; 0.0030 0.1663 0.9786; 0.1772 0.4056 0.9762; 0.0037 0.4870 0.2316; 0.1773 0.7736 0.2295; 0.0147 0.6474 0.5024; 0.1541 0.9339 0.4801; 0.0008 0.5011 0.7306; 0.1592 0.7659 0.7286; 0.9980 0.6686 0.9610; 0.1522 0.9296 0.9813; 0.3342 0.0054 0.2281; 0.4988 0.2468 0.2345; 0.3459 0.1751 0.4778; 0.5068 0.4089 0.4786; 0.3310 0.9930 0.7301; 0.5161 0.2411 0.7291; 0.3239 0.1711 0.9825; 0.4821 0.4133 0.9846; 0.3425 0.4935 0.2293; 0.4955 0.7653 0.2253; 0.3389 0.6702 0.4792; 0.4863 0.8988 0.4827; 0.3314 0.4982 0.7317; 0.4991 0.7619 0.7343; 0.3394 0.6607 0.9771; 0.4953 0.9089 0.9786; 0.6609 0.0042 0.2202; 0.8397 0.2295 0.2322; 0.6694 0.1882 0.4730; 0.8442 0.4067 0.4810; 0.6621 0.0034 0.7341; 0.8354 0.2323 0.7284; 0.6813 0.1739 0.9885; 0.8486 0.3937 0.9778; 0.6591 0.4883 0.2473; 0.8131 0.7753 0.2150; 0.6400 0.6555 0.4811; 0.8515 0.9333 0.4847; 0.6756 0.4982 0.7179; 0.8339 0.7611 0.7297; 0.6550 0.6822 0.9735; 0.8459 0.9359 0.9739"}}, "notes_on_the_results": {"doubts": ["In LDA the band by the layered hexagonal structure settled on another way than in r²SCAN+rVV10, so its top (17.9 meV per formula unit) isn't counted as this route's barrier."]}, "run_times": ["one route's r²SCAN+rVV10 relaxations and elastic bands in our DFT code, with starts and steps from PET-MAD (96 atoms): 816 s on 8 vCPUs (AMD EPYC 9755).", "a search for paths with PET-MAD, and its r²SCAN+rVV10 saddles in our DFT code, 2 runs (96 atoms): 2,588 to 8,213 s each on 16 vCPUs (AMD EPYC 9755).", "r²SCAN+rVV10 single points in our DFT code, with a search for lower electronic states and Bader charges (96 atoms): 1,048 s on 8 vCPUs (AMD EPYC 9755).", "the phases, bands and saddle relaxed again in r²SCAN, in our DFT code, with steps from PET-MAD (96 atoms): 880 s on 8 vCPUs (AMD EPYC 9755).", "r²SCAN single points in our DFT code, with a search for lower electronic states (96 atoms): 587 s on 8 vCPUs (AMD EPYC 9755).", "the phases, bands and saddle relaxed again in PBEsol, in our DFT code, with steps from PET-MAD (96 atoms): 744 s on 8 vCPUs (AMD EPYC 9755).", "PBEsol single points in our DFT code, with a search for lower electronic states (96 atoms): 212 s on 8 vCPUs (AMD EPYC 9755).", "the phases, bands and saddle relaxed again in LDA, in our DFT code, with steps from PET-MAD (96 atoms): 705 s on 8 vCPUs (AMD EPYC 9755).", "LDA single points in our DFT code, with a search for lower electronic states (96 atoms): 210 s on 8 vCPUs (AMD EPYC 9755).", "HSE06 single points in our DFT code, with a search for lower electronic states (96 atoms): 82 s on one H100.", "r²SCAN+rVV10 single points in our DFT code, with a search for lower electronic states and Berry phases (96 atoms): 596 s on 8 vCPUs (AMD EPYC 9755).", "r²SCAN single points in our DFT code, with a search for lower electronic states and Berry phases (96 atoms): 549 s on 8 vCPUs (AMD EPYC 9755).", "PBEsol single points in our DFT code, with a search for lower electronic states and Berry phases (96 atoms): 176 s on 8 vCPUs (AMD EPYC 9755).", "LDA single points in our DFT code, with a search for lower electronic states and Berry phases (96 atoms): 157 s on 8 vCPUs (AMD EPYC 9755)."]}